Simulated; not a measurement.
{"series": "Ions by the loss of F from MF5Cl, in the gas", "what_changes": "the central atom, M", "about": "These values are gathered from the members' own records, and the series may have further members that aren't given here. A pair of members is compared in the methods that have both. The methods disagree on it if two put it in opposite orders, each by more than any stated margin, and it's otherwise too close to tell if one is within that margin. Signs are counted likewise. A percentage is null where the mean size is within the margin. Agreement between methods doesn't show that they're right.", "quantities": [{"quantity": "the threshold at 0 K of dissociative attachment, with the electron on what is lost, in eV", "methods_and_checks": ["A threshold is the least energy that an electron has to bring for the parts at rest, with no barrier or resonance calculated, and a negative one means that the step gives out energy. Single points in PySCF, in a triple-zeta basis with diffuse functions (quadruple zeta for CCSD(T)), on ωB97X-D3(BJ) structures, with a shared spin–orbit shift and, unless the value is vertical, zero-point energy. A member may never have been made. Each ion has the lowest form that any start reached. Other isomers weren't searched for, and may lie lower. Thresholds of attachment aren't checked against measurements."], "members": [{"member": "e⁻ + MoF5Cl → MoF4Cl + F⁻", "ωB97M-V": -0.13, "PBE0-D3(BJ)": 0.08, "r²SCAN-D4": 0.58, "B2GP-PLYP-D3(BJ)": 0.13, "CCSD(T)": 0.05}, {"member": "e⁻ + WF5Cl → WF4Cl + F⁻", "ωB97M-V": 1.19, "PBE0-D3(BJ)": 1.37, "r²SCAN-D4": 1.76, "B2GP-PLYP-D3(BJ)": 1.35, "CCSD(T)": 1.28}, {"member": "e⁻ + SF5Cl → SF4Cl + F⁻", "ωB97M-V": 0.59, "PBE0-D3(BJ)": 0.51, "r²SCAN-D4": 0.46, "B2GP-PLYP-D3(BJ)": 0.45, "CCSD(T)": 0.68}], "agreement": {"margin": 0.05, "all methods": {"on_each_member's_sign": {"agree": 2, "disagree": 1}, "on_each_pair's_order": {"agree": 2, "disagree": 1}}, "PBE0-D3(BJ) against ωB97M-V": {"on_each_member's_sign": {"agree": 2, "disagree": 1}, "on_each_pair's_order": {"agree": 3, "disagree": 0}, "mean_difference": 0.103, "mean_absolute_difference_as_percent_of_the_mean_size": 24.6, "mean_absolute_difference_in_changes_between_members_as_percent_of_their_mean_size": 22.0}, "r²SCAN-D4 against ωB97M-V": {"on_each_member's_sign": {"agree": 2, "disagree": 1}, "on_each_pair's_order": {"agree": 2, "disagree": 1}, "mean_difference": 0.383, "mean_absolute_difference_as_percent_of_the_mean_size": 73.8, "mean_absolute_difference_in_changes_between_members_as_percent_of_their_mean_size": 63.6}, "B2GP-PLYP-D3(BJ) against ωB97M-V": {"on_each_member's_sign": {"agree": 2, "disagree": 1}, "on_each_pair's_order": {"agree": 3, "disagree": 0}, "mean_difference": 0.0933, "mean_absolute_difference_as_percent_of_the_mean_size": 29.3, "mean_absolute_difference_in_changes_between_members_as_percent_of_their_mean_size": 30.3}, "CCSD(T) against ωB97M-V": {"on_each_member's_sign": {"agree": 2, "disagree": 0, "too_close_to_tell": 1}, "on_each_pair's_order": {"agree": 3, "disagree": 0}, "mean_difference": 0.12, "mean_absolute_difference_as_percent_of_the_mean_size": 18.8, "mean_absolute_difference_in_changes_between_members_as_percent_of_their_mean_size": 6.8}}}, {"quantity": "the threshold at 0 K of dissociative ionisation, in eV", "methods_and_checks": ["A threshold is the least energy that an electron has to bring for the parts at rest, with no barrier or resonance calculated, and a negative one means that the step gives out energy. Single points in PySCF, in a triple-zeta basis with diffuse functions (quadruple zeta for CCSD(T)), on ωB97X-D3(BJ) structures, with a shared spin–orbit shift and, unless the value is vertical, zero-point energy. A member may never have been made. Each ion has the lowest form that any start reached. Other isomers weren't searched for, and may lie lower. The check that follows covers only the members that are marked as within it. On 16 measured thresholds of dissociative ionisation (of halomethanes, three hydrides and three carbonyls), ωB97M-V is off by a mean of 0.25 eV (2.1%), which passes the limit of 3% that was set beforehand, as do its trends."], "members": [{"member": "e⁻ + MoF5Cl → MoF4Cl⁺ + F + 2 e⁻", "ωB97M-V": 13.15, "PBE0-D3(BJ)": 13.06, "r²SCAN-D4": 13.25, "B2GP-PLYP-D3(BJ)": 13.11, "CCSD(T)": 13.17}, {"member": "e⁻ + WF5Cl → WF4Cl⁺ + F + 2 e⁻", "ωB97M-V": 13.53, "PBE0-D3(BJ)": 13.4, "r²SCAN-D4": 13.57, "B2GP-PLYP-D3(BJ)": 13.47, "CCSD(T)": 13.53}, {"member": "e⁻ + SF5Cl → SF4Cl⁺ + F + 2 e⁻", "ωB97M-V": 13.21, "PBE0-D3(BJ)": 13.14, "r²SCAN-D4": 13.27, "B2GP-PLYP-D3(BJ)": 13.17, "CCSD(T)": 13.26}], "agreement": {"margin": 0.05, "all methods": {"on_each_member's_sign": {"agree": 3, "disagree": 0}, "on_each_pair's_order": {"agree": 2, "disagree": 0, "too_close_to_tell": 1}}, "PBE0-D3(BJ) against ωB97M-V": {"on_each_member's_sign": {"agree": 3, "disagree": 0}, "on_each_pair's_order": {"agree": 3, "disagree": 0}, "mean_difference": -0.0967, "mean_absolute_difference_as_percent_of_the_mean_size": 0.7, "mean_absolute_difference_in_changes_between_members_as_percent_of_their_mean_size": 15.8}, "r²SCAN-D4 against ωB97M-V": {"on_each_member's_sign": {"agree": 3, "disagree": 0}, "on_each_pair's_order": {"agree": 2, "disagree": 0, "too_close_to_tell": 1}, "mean_difference": 0.0667, "mean_absolute_difference_as_percent_of_the_mean_size": 0.5, "mean_absolute_difference_in_changes_between_members_as_percent_of_their_mean_size": 15.8}, "B2GP-PLYP-D3(BJ) against ωB97M-V": {"on_each_member's_sign": {"agree": 3, "disagree": 0}, "on_each_pair's_order": {"agree": 3, "disagree": 0}, "mean_difference": -0.0467, "mean_absolute_difference_as_percent_of_the_mean_size": 0.4, "mean_absolute_difference_in_changes_between_members_as_percent_of_their_mean_size": 5.3}, "CCSD(T) against ωB97M-V": {"on_each_member's_sign": {"agree": 3, "disagree": 0}, "on_each_pair's_order": {"agree": 3, "disagree": 0}, "mean_difference": 0.0233, "mean_absolute_difference_as_percent_of_the_mean_size": 0.2, "mean_absolute_difference_in_changes_between_members_as_percent_of_their_mean_size": 13.2}}}, {"quantity": "the threshold at 0 K of dissociative attachment, with the electron on what remains, in eV", "methods_and_checks": ["A threshold is the least energy that an electron has to bring for the parts at rest, with no barrier or resonance calculated, and a negative one means that the step gives out energy. Single points in PySCF, in a triple-zeta basis with diffuse functions (quadruple zeta for CCSD(T)), on ωB97X-D3(BJ) structures, with a shared spin–orbit shift and, unless the value is vertical, zero-point energy. A member may never have been made. Each ion has the lowest form that any start reached. Other isomers weren't searched for, and may lie lower. Thresholds of attachment aren't checked against measurements."], "members": [{"member": "e⁻ + MoF5Cl → MoF4Cl⁻ + F", "note": "CCSD(T) is unsure, since its triples move it by 1.11 eV for this value.", "ωB97M-V": -0.5, "PBE0-D3(BJ)": -0.2, "r²SCAN-D4": 0.65, "B2GP-PLYP-D3(BJ)": -0.04, "CCSD(T)": -0.26}, {"member": "e⁻ + WF5Cl → WF4Cl⁻ + F", "note": "CCSD(T) is unsure, since its triples move it by 0.72 eV for this value.", "ωB97M-V": 1.85, "PBE0-D3(BJ)": 2.1, "r²SCAN-D4": 2.79, "B2GP-PLYP-D3(BJ)": 2.17, "CCSD(T)": 1.96}, {"member": "e⁻ + SF5Cl → SF4Cl⁻ + F", "ωB97M-V": -0.45, "PBE0-D3(BJ)": -0.44, "r²SCAN-D4": -0.44, "B2GP-PLYP-D3(BJ)": -0.55, "CCSD(T)": -0.31}], "agreement": {"margin": 0.05, "all methods": {"on_each_member's_sign": {"agree": 2, "disagree": 1}, "on_each_pair's_order": {"agree": 2, "disagree": 0, "too_close_to_tell": 1}}, "PBE0-D3(BJ) against ωB97M-V": {"on_each_member's_sign": {"agree": 3, "disagree": 0}, "on_each_pair's_order": {"agree": 2, "disagree": 0, "too_close_to_tell": 1}, "mean_difference": 0.187, "mean_absolute_difference_as_percent_of_the_mean_size": 20.0, "mean_absolute_difference_in_changes_between_members_as_percent_of_their_mean_size": 12.3}, "r²SCAN-D4 against ωB97M-V": {"on_each_member's_sign": {"agree": 2, "disagree": 1}, "on_each_pair's_order": {"agree": 2, "disagree": 0, "too_close_to_tell": 1}, "mean_difference": 0.7, "mean_absolute_difference_as_percent_of_the_mean_size": 75.0, "mean_absolute_difference_in_changes_between_members_as_percent_of_their_mean_size": 48.5}, "B2GP-PLYP-D3(BJ) against ωB97M-V": {"on_each_member's_sign": {"agree": 2, "disagree": 0, "too_close_to_tell": 1}, "on_each_pair's_order": {"agree": 2, "disagree": 0, "too_close_to_tell": 1}, "mean_difference": 0.227, "mean_absolute_difference_as_percent_of_the_mean_size": 31.4, "mean_absolute_difference_in_changes_between_members_as_percent_of_their_mean_size": 23.8}, "CCSD(T) against ωB97M-V": {"on_each_member's_sign": {"agree": 3, "disagree": 0}, "on_each_pair's_order": {"agree": 2, "disagree": 0, "too_close_to_tell": 1}, "mean_difference": 0.163, "mean_absolute_difference_as_percent_of_the_mean_size": 17.5, "mean_absolute_difference_in_changes_between_members_as_percent_of_their_mean_size": 5.5}}}]}